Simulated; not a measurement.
{"material": "PtGa₂ on GaP(110)", "family": "semiconductors under one contact", "design": {"semiconductor": "GaP", "face": "(110)", "contact": "PtGa2"}, "name": "PtGa₂ on GaP(110)", "semiconductor": "GaP", "semiconductor_face": "(110)", "contact": "PtGa2", "contact_structure": "fluorite type", "contact_space_group": "Fm-3m", "spin": "none, so any magnetic order is left out", "terminating_element": null, "segregated_element": null, "method": "Periodic cells of alternating semiconductor and contact, each with two interfaces and its own orientation of the contact, which takes the strain. The learned potential PET-MAD chose each cell's endings and arrangement. Our DFT code then relaxed all but the semiconductor's middle in r²SCAN (PAW, 480 eV). A barrier joins r²SCAN's Fermi level to the bulk's HSE06 band edges through the electrostatic potential in that middle, with spin–orbit coupling in the valence edge. It and the interface energy are means of the cell's two interfaces. The interface energy is against the bulk semiconductor and the strained contact, whose strain energy is the learned potential's, at the chemical potentials given, which are in the middle of any range that is left free, and against the pure element for any added atoms. That with no reservoir has each cell at the potentials that favour it least, of those that the two crystals allow. A relaxation has settled once its forces are under 0.12 eV/Å and the next step promises under 0.03 eV, or once they are under 0.35 eV/Å and two steps have gained under 0.03 eV.", "check_against_measurements": {"summary": "The calculated electron barriers were compared with 84 published values, for cleanly laid metals and a few silicides on 16 semiconductors, and their difference between two semiconductors under one contact was 0.42 eV off (root mean square), or 0.38 eV without two partly finished cases. Diamond, SiC, GaN and ZnO were then set aside, as their barriers had been 0.6 to 1.2 eV off in separate checks of changing the contact, and on the other eleven it was 0.30 eV off, against 0.58 eV for predicting none, with barriers that were 0.16 eV too low on average, and nearly 0.4 eV on ZnS, ZnTe and CdTe. The difference between two contacts on one III–V crystal was worse than predicting none, and so was that between two nitrides or other such compounds on Si or Ge. On Ge, counting a later comparison, six of the seven contacts that were calculated under 0.35 eV measure 0.49 to 0.60. The ordered alloys, InAs, GaSb, AlSb, AlP, BP, BAs, BeTe, CdSe, the polar faces of CdS, compound contacts on any of these but Si and Ge, hole barriers, interface energies and the effect of changing the face are unchecked.", "properties": {"electron barrier": {"bar": "missed, with an error in a change of 0.42 eV, against a bar of 0.40 and 1.50 for predicting no change, once two partly finished cases are counted", "least_change_taken_as_resolved": "0.45 eV"}}, "failed": {"a barrier's change between two contacts on one III–V crystal": "an error in a change of 0.22 eV, against a bar of 0.40 and 0.17 for predicting no change", "a barrier's change between two nitrides or other such compounds on Si or Ge": "an error in a change of 0.36 eV, against a bar of 0.40 and 0.26 for predicting no change"}}, "notes": ["every interface is clean and at 0 K; the search lets the outer 3 to 4 Å of each crystal mix, which for a reactive metal can take up most or all of the contact, as that may be only 11 Å thick", "the search is short and can miss the lowest arrangement, and the barriers have no image lowering or band bending", "the k-mesh is shifted to leave out the zone's centre, so states at a band's very edge aren't sampled; a negative barrier means that the Fermi level lies in the band, and its size is rough", "VASP supplied the band edges' small steps from the k-mesh to the true extrema, and the spin–orbit shift"], "electron_barrier_eV": 1.39, "hole_barrier_eV": 0.84, "hse06_band_gap_eV": 2.23, "interface_energy_J_per_m2": 1.0, "interface_energy_with_no_reservoir_J_per_m2": 1.12, "values_are": "means over the cells", "cells_without_a_result": 0, "barrier_standard_error_eV": 0.08, "barrier_standard_error_is": "from the 0.14 eV by which such a contact's cells usually scatter", "chemical_potentials_against_the_elements_eV": {"Ga": -0.47, "P": -0.58, "Pt": -0.95}, "cells": [{"contact_face": "(100)", "contact_strains_percent": [2.7, -3.2], "area_angstrom2": 105.0, "formula": "Ga123P73Pt30", "electron_barrier_eV": 1.48, "hole_barrier_eV": 0.75, "interface_energy_J_per_m2": 0.99, "k_mesh": [4, 2, 1], "largest_force_eV_per_angstrom": 0.116, "relaxation_settled": true, "thickest_mixed_layer_angstrom": 0.0, "contact_atoms": 78, "contact_atoms_over_3.6_angstrom_from_the_semiconductors": 42, "structure_from_the_learned_potential": {"lattice_angstrom": [[-7.707, 5.45, 0.0], [-3.854, -10.9, 0.0], [-3.918, 1.781, 41.423]], "species": ["Pt", "Pt", "Pt", "Pt", "Pt", "Pt", "Ga", "Ga", "Ga", "Ga", "Ga", "Ga", "Ga", "Ga", "Ga", "Ga", "Ga", "Ga", "Pt", "Pt", "Pt", "Pt", "Pt", "Pt", "Ga", "P", "P", "P", "Ga", "P", "Ga", "Ga", "Ga", "Ga", "Ga", "P", "P", "Ga", "Ga", "P", "P", "Ga", "P", "P", "P", "P", "P", "Ga", "P", "Ga", "Ga", "Ga", "Ga", "Ga", "Ga", "Ga", "Ga", "Ga", "P", "P", "P", "P", "P", "Ga", "P", "Ga", "P", "Ga", "P", "Ga", "P", "Ga", "P", "Ga", "P", "Ga", "P", "Ga", "P", "Ga", "P", "Ga", "P", "Ga", "P", "Ga", "P", "Ga", "P", "Ga", "P", "Ga", "P", "Ga", "P", "Ga", "P", "Ga", "P", "Ga", "P", "Ga", "P", "Ga", "P", "Ga", "P", "Ga", "P", "Ga", "P", "Ga", "P", "Ga", "P", "Ga", "P", "Ga", "P", "Ga", "P", "Ga", "P", "Ga", "P", "Ga", "P", "Ga", "P", "Ga", "P", "Ga", "P", "P", "P", "P", "P", "P", "Ga", "Ga", "Ga", "Ga", "Ga", "Ga", "Ga", "Ga", "Ga", "P", "Ga", "P", "P", "P", "P", "P", "Ga", "P", "P", "Ga", "Ga", "P", "P", "Ga", "Ga", "Ga", "Ga", "Ga", "P", "Ga", "P", "P", "P", "Ga", "Pt", "Pt", "Pt", "Pt", "Pt", "Pt", "Ga", "Ga", "Ga", "Ga", "Ga", "Ga", "Ga", "Ga", "Ga", "Ga", "Ga", "Ga", "Pt", "Pt", "Pt", "Pt", "Pt", "Pt", "Ga", "Ga", "Ga", "Ga", "Ga", "Ga", "Ga", "Ga", "Ga", "Ga", "Ga", "Ga", "Pt", "Pt", "Pt", "Pt", "Pt", "Pt", "Ga", "Ga", "Ga", "Ga", "Ga", "Ga", "Ga", "Ga", "Ga", "Ga", "Ga", "Ga"], "cartesian_positions_angstrom": [[-4.821, -4.354, -17.874], [-2.876, -8.074, -17.794], [-6.789, -0.696, -17.724], [-0.966, -2.49, -17.678], [-8.702, -6.247, -17.633], [-3.052, 1.18, -17.526], [-2.883, -3.555, -16.488], [-4.796, -8.94, -16.398], [-6.65, -5.36, -16.417], [-5.852, -2.586, -16.313], [-9.642, -4.342, -16.207], [-6.83, 3.94, -16.183], [-3.898, -6.27, -16.291], [-7.597, 1.167, -16.163], [-8.686, -1.716, -16.189], [-4.914, 0.043, -16.055], [-2.008, -0.717, -15.999], [-4.303, 2.783, -15.877], [-5.986, -7.25, -14.946], [-3.874, -1.954, -14.796], [-1.963, -5.282, -14.861], [-7.615, -3.625, -14.792], [-3.93, -10.545, -14.648], [-5.915, 1.7, -14.184], [-7.763, 3.431, -13.738], [-5.459, -3.508, -13.721], [-2.142, -3.231, -13.693], [-5.731, -9.283, -13.61], [-4.293, -5.65, -13.682], [-9.592, -4.383, -13.571], [-7.671, -5.925, -13.534], [-3.896, 0.314, -13.414], [-7.623, 0.115, -13.42], [-5.747, 2.556, -11.732], [-9.645, -2.791, -11.728], [-3.836, -6.803, -11.63], [-7.736, -1.357, -11.586], [-5.707, -2.577, -11.567], [-5.701, -8.233, -11.497], [-3.841, -1.142, -11.482], [-7.667, -6.927, -11.451], [-1.998, -2.614, -11.392], [-7.659, 3.992, -11.433], [-5.768, -4.065, -9.699], [-9.613, -4.045, -9.687], [-5.785, 1.362, -9.657], [-1.954, -4.107, -9.6], [-3.858, -5.464, -9.672], [-1.89, 1.358, -9.56], [-7.712, 0.009, -9.641], [-7.704, -5.427, -9.641], [-7.665, 5.487, -9.618], [-3.851, 0.063, -9.514], [-5.784, 2.741, -7.74], [-5.774, -2.736, -7.729], [-9.629, -2.713, -7.729], [-1.92, -2.721, -7.687], [-5.762, -8.15, -7.678], [-7.698, -1.364, -7.713], [-3.846, -6.796, -7.713], [-7.701, -6.797, -7.706], [-7.701, 4.097, -7.702], [-3.852, -1.374, -7.66], [-3.856, 0.008, -5.763], [-5.781, -4.087, -5.787], [-7.71, -5.445, -5.778], [-5.776, 1.374, -5.794], [0.004, 0.007, -5.776], [-1.915, -4.093, -5.769], [-3.848, -5.442, -5.781], [-5.78, -9.535, -5.768], [-7.693, -0.001, -5.784], [-9.634, -4.078, -5.791], [-5.781, -8.175, -3.854], [-3.854, -1.362, -3.854], [-5.781, -2.725, -3.854], [-7.708, -6.812, -3.854], [-9.634, -2.725, -3.854], [-7.708, 4.088, -3.854], [-1.927, -2.725, -3.854], [-3.854, -6.812, -3.854], [-5.781, 2.725, -3.854], [-7.708, -1.362, -3.854], [-3.854, -5.45, -1.927], [-5.781, -9.538, -1.927], [-3.854, 0.0, -1.927], [-5.781, -4.088, -1.927], [-7.708, 0.0, -1.927], [-9.634, -4.088, -1.927], [-3.854, -10.9, -1.927], [-1.927, -4.088, -1.927], [-7.708, -5.45, -1.927], [-5.781, 1.362, -1.927], [-1.927, -2.725, 0.0], [-3.854, -6.812, 0.0], [-5.781, -8.175, 0.0], [-3.854, -1.362, 0.0], [-5.781, 2.725, 0.0], [-7.708, -1.362, 0.0], [-9.634, -2.725, 0.0], [-7.708, 4.088, 0.0], [-5.781, -2.725, 0.0], [-7.708, -6.812, 0.0], [-3.854, -10.9, 1.927], [-1.927, -4.088, 1.927], [-3.854, -5.45, 1.927], [-5.781, -9.538, 1.927], [-7.708, -5.45, 1.927], [-5.781, 1.362, 1.927], [-7.708, 0.0, 1.927], [-9.634, -4.088, 1.927], [-3.854, 0.0, 1.927], [-5.781, -4.088, 1.927], [-9.634, -2.725, 3.854], [-7.708, 4.088, 3.854], [-1.927, -2.725, 3.854], [-3.854, -6.812, 3.854], [-5.781, -2.725, 3.854], [-7.708, -6.812, 3.854], [-5.781, 2.725, 3.854], [-7.708, -1.362, 3.854], [-5.781, -8.175, 3.854], [-3.854, -1.362, 3.854], [-7.71, 0.003, 5.778], [-9.63, -4.097, 5.767], [-3.856, -10.896, 5.784], [-1.933, -4.089, 5.766], [-3.863, 0.001, 5.781], [-5.783, -4.08, 5.793], [-7.7, -5.454, 5.786], [-5.786, 1.368, 5.789], [-3.863, -5.445, 5.765], [-5.788, -9.54, 5.785], [-3.864, -6.832, 7.658], [-7.715, -1.361, 7.7], [-3.86, -1.355, 7.706], [-7.712, 4.094, 7.712], [-7.711, -6.824, 7.71], [-1.922, -2.709, 7.68], [-9.641, -2.73, 7.689], [-5.788, 2.727, 7.732], [-5.786, -8.194, 7.731], [-5.797, -2.717, 7.741], [-3.868, -5.401, 9.516], [-7.684, 0.025, 9.618], [-3.868, 0.011, 9.643], [-7.732, -5.455, 9.64], [-1.909, -4.104, 9.56], [-7.731, 5.422, 9.673], [-9.681, -4.12, 9.598], [-5.804, -4.104, 9.652], [-5.777, 1.391, 9.689], [-1.931, 1.372, 9.698], [-7.682, -1.476, 11.427], [-9.728, -2.631, 11.393], [-3.836, -1.496, 11.449], [-3.865, -6.61, 11.481], [-1.869, -2.803, 11.501], [-5.731, -8.045, 11.568], [-7.759, -6.823, 11.585], [-7.712, 4.081, 11.63], [-5.814, 2.642, 11.732], [-5.77, -2.909, 11.725], [-7.644, -5.347, 13.413], [-3.921, -5.153, 13.413], [-3.854, -0.508, 13.536], [-5.768, 1.042, 13.575], [-0.473, -0.222, 13.683], [-1.897, -3.857, 13.612], [-9.867, -3.245, 13.694], [-5.492, -8.978, 13.723], [-7.78, -2.03, 13.734], [-5.936, -3.763, 14.18], [-7.804, 0.338, 14.66], [-3.796, 1.791, 14.796], [-9.698, -5.304, 14.851], [-3.899, -7.421, 14.793], [-2.163, -1.824, 14.951], [-4.33, -2.69, 15.885], [-9.741, -0.738, 15.995], [-4.945, -5.43, 16.052], [-8.736, -7.198, 16.181], [-7.623, -4.304, 16.152], [-7.778, 4.606, 16.285], [-6.849, -1.532, 16.181], [-5.814, 1.084, 16.232], [-5.878, -8.066, 16.303], [-2.852, 0.05, 16.431], [-8.677, 1.941, 16.407], [-10.625, -3.579, 16.482], [-3.078, -4.292, 17.532], [-4.898, -0.83, 17.67], [-8.696, -2.509, 17.662], [-6.839, -6.181, 17.702], [-6.769, 2.81, 17.816], [-4.864, -9.839, 17.865], [-3.023, 0.155, 19.24], [-8.846, 1.986, 19.165], [-6.848, -1.629, 19.19], [-4.876, -5.271, 19.078], [-10.568, -3.441, 19.232], [-8.711, -7.104, 19.197], [-9.734, -0.67, 19.12], [-7.797, -4.368, 19.231], [-5.929, -8.0, 19.294], [-7.742, 4.652, 19.311], [-5.786, 1.001, 19.312], [-3.893, -2.56, 19.236], [-5.83, -3.483, 20.648], [-3.933, -7.061, 20.632], [-9.692, -5.282, 20.745], [-3.965, 1.973, 20.817], [-2.0, -1.66, 20.747], [-7.811, 0.231, 20.694], [-3.962, -2.556, 22.17], [-9.736, -0.71, 22.099], [-7.706, -4.428, 22.133], [-5.772, -8.085, 22.141], [-7.778, 4.706, 22.201], [-5.946, 1.126, 22.304], [-10.762, -3.469, 22.207], [-8.867, -7.128, 22.275], [-2.973, 0.136, 22.275], [-8.749, 1.997, 22.316], [-6.76, -1.612, 22.141], [-4.89, -5.287, 22.24]]}, "structure_relaxed_in_r2scan": {"lattice_angstrom": [[-7.707, 5.45, 0.0], [-3.854, -10.9, 0.0], [-3.89, 1.871, 41.435]], "species": ["Pt", "Pt", "Pt", "Pt", "Pt", "Pt", "Ga", "Ga", "Ga", "Ga", "Ga", "Ga", "Ga", "Ga", "Ga", "Ga", "Ga", "Ga", "Pt", "Pt", "Pt", "Pt", "Pt", "Pt", "Ga", "P", "P", "P", "Ga", "P", "Ga", "Ga", "Ga", "Ga", "Ga", "P", "P", "Ga", "Ga", "P", "P", "Ga", "P", "P", "P", "P", "P", "Ga", "P", "Ga", "Ga", "Ga", "Ga", "Ga", "Ga", "Ga", "Ga", "Ga", "P", "P", "P", "P", "P", "Ga", "P", "Ga", "P", "Ga", "P", "Ga", "P", "Ga", "P", "Ga", "P", "Ga", "P", "Ga", "P", "Ga", "P", "Ga", "P", "Ga", "P", "Ga", "P", "Ga", "P", "Ga", "P", "Ga", "P", "Ga", "P", "Ga", "P", "Ga", "P", "Ga", "P", "Ga", "P", "Ga", "P", "Ga", "P", "Ga", "P", "Ga", "P", "Ga", "P", "Ga", "P", "Ga", "P", "Ga", "P", "Ga", "P", "Ga", "P", "Ga", "P", "Ga", "P", "Ga", "P", "Ga", "P", "Ga", "P", "P", "P", "P", "P", "P", "Ga", "Ga", "Ga", "Ga", "Ga", "Ga", "Ga", "Ga", "Ga", "P", "Ga", "P", "P", "P", "P", "P", "Ga", "P", "P", "Ga", "Ga", "P", "P", "Ga", "Ga", "Ga", "Ga", "Ga", "P", "Ga", "P", "P", "P", "Ga", "Pt", "Pt", "Pt", "Pt", "Pt", "Pt", "Ga", "Ga", "Ga", "Ga", "Ga", "Ga", "Ga", "Ga", "Ga", "Ga", "Ga", "Ga", "Pt", "Pt", "Pt", "Pt", "Pt", "Pt", "Ga", "Ga", "Ga", "Ga", "Ga", "Ga", "Ga", "Ga", "Ga", "Ga", "Ga", "Ga", "Pt", "Pt", "Pt", "Pt", "Pt", "Pt", "Ga", "Ga", "Ga", "Ga", "Ga", "Ga", "Ga", "Ga", "Ga", "Ga", "Ga", "Ga"], "cartesian_positions_angstrom": [[-4.843, -4.382, -17.862], [-2.919, -8.093, -17.79], [-6.807, -0.724, -17.735], [-0.94, -2.567, -17.664], [-8.709, -6.31, -17.685], [-3.064, 1.075, -17.615], [-2.912, -3.561, -16.494], [-4.879, -8.924, -16.411], [-6.692, -5.371, -16.419], [-5.862, -2.588, -16.292], [-9.649, -4.386, -16.219], [-6.795, 3.875, -16.155], [-3.898, -6.287, -16.232], [-7.558, 1.115, -16.144], [-8.7, -1.754, -16.166], [-4.896, 0.024, -16.051], [-1.999, -0.733, -16.028], [-4.237, 2.736, -15.921], [-5.975, -7.222, -14.929], [-3.885, -1.968, -14.8], [-1.953, -5.275, -14.876], [-7.604, -3.66, -14.772], [-3.927, -10.516, -14.693], [-5.888, 1.699, -14.195], [-7.744, 3.469, -13.731], [-5.449, -3.521, -13.7], [-2.101, -3.198, -13.702], [-5.722, -9.289, -13.611], [-4.276, -5.639, -13.673], [-9.599, -4.38, -13.535], [-7.685, -5.931, -13.532], [-3.89, 0.336, -13.409], [-7.608, 0.109, -13.434], [-5.753, 2.537, -11.733], [-9.633, -2.772, -11.726], [-3.834, -6.783, -11.626], [-7.719, -1.336, -11.586], [-5.706, -2.573, -11.556], [-5.698, -8.22, -11.516], [-3.84, -1.134, -11.483], [-7.684, -6.93, -11.447], [-2.005, -2.625, -11.396], [-7.665, 3.973, -11.423], [-5.773, -4.06, -9.698], [-9.616, -4.038, -9.692], [-5.78, 1.368, -9.652], [-1.96, -4.106, -9.598], [-3.866, -5.46, -9.659], [-1.886, 1.369, -9.576], [-7.708, 0.015, -9.632], [-7.712, -5.424, -9.641], [-7.664, 5.489, -9.625], [-3.847, 0.07, -9.513], [-5.782, 2.751, -7.737], [-5.776, -2.73, -7.728], [-9.633, -2.711, -7.731], [-1.917, -2.717, -7.691], [-5.767, -8.149, -7.682], [-7.702, -1.36, -7.715], [-3.851, -6.796, -7.712], [-7.701, -6.79, -7.709], [-7.701, 4.105, -7.708], [-3.848, -1.369, -7.666], [-3.857, 0.01, -5.763], [-5.78, -4.084, -5.789], [-7.71, -5.444, -5.777], [-5.777, 1.378, -5.798], [0.003, 0.008, -5.777], [-1.915, -4.087, -5.774], [-3.848, -5.441, -5.781], [-5.781, -9.533, -5.773], [-7.695, 0.002, -5.782], [-9.634, -4.076, -5.794], [-5.781, -8.175, -3.854], [-3.854, -1.362, -3.854], [-5.781, -2.725, -3.854], [-7.708, -6.812, -3.854], [-9.634, -2.725, -3.854], [-7.708, 4.088, -3.854], [-1.927, -2.725, -3.854], [-3.854, -6.812, -3.854], [-5.781, 2.725, -3.854], [-7.708, -1.362, -3.854], [-3.854, -5.45, -1.927], [-5.781, -9.538, -1.927], [-3.854, 0.0, -1.927], [-5.781, -4.088, -1.927], [-7.708, 0.0, -1.927], [-9.634, -4.088, -1.927], [-3.854, -10.9, -1.927], [-1.927, -4.088, -1.927], [-7.708, -5.45, -1.927], [-5.781, 1.362, -1.927], [-1.927, -2.725, 0.0], [-3.854, -6.812, 0.0], [-5.781, -8.175, 0.0], [-3.854, -1.362, 0.0], [-5.781, 2.725, 0.0], [-7.708, -1.362, 0.0], [-9.634, -2.725, 0.0], [-7.708, 4.088, 0.0], [-5.781, -2.725, 0.0], [-7.708, -6.812, 0.0], [-3.854, -10.9, 1.927], [-1.927, -4.088, 1.927], [-3.854, -5.45, 1.927], [-5.781, -9.538, 1.927], [-7.708, -5.45, 1.927], [-5.781, 1.362, 1.927], [-7.708, 0.0, 1.927], [-9.634, -4.088, 1.927], [-3.854, 0.0, 1.927], [-5.781, -4.088, 1.927], [-9.634, -2.725, 3.854], [-7.708, 4.088, 3.854], [-1.927, -2.725, 3.854], [-3.854, -6.812, 3.854], [-5.781, -2.725, 3.854], [-7.708, -6.812, 3.854], [-5.781, 2.725, 3.854], [-7.708, -1.362, 3.854], [-5.781, -8.175, 3.854], [-3.854, -1.362, 3.854], [-7.712, 0.004, 5.779], [-9.629, -4.091, 5.773], [-3.854, -10.895, 5.782], [-1.934, -4.087, 5.771], [-3.862, 0.002, 5.778], [-5.783, -4.076, 5.798], [-7.701, -5.452, 5.784], [-5.786, 1.369, 5.793], [-3.863, -5.444, 5.763], [-5.787, -9.539, 5.788], [-3.86, -6.826, 7.664], [-7.713, -1.354, 7.708], [-3.858, -1.35, 7.708], [-7.715, 4.094, 7.71], [-7.713, -6.819, 7.714], [-1.924, -2.708, 7.682], [-9.637, -2.725, 7.692], [-5.79, 2.729, 7.732], [-5.786, -8.189, 7.728], [-5.794, -2.708, 7.739], [-3.867, -5.391, 9.512], [-7.682, 0.025, 9.627], [-3.873, 0.011, 9.641], [-7.723, -5.445, 9.63], [-1.904, -4.095, 9.573], [-7.734, 5.426, 9.658], [-9.684, -4.117, 9.6], [-5.798, -4.089, 9.656], [-5.778, 1.397, 9.692], [-1.934, 1.374, 9.695], [-7.686, -1.486, 11.433], [-9.736, -2.635, 11.396], [-3.849, -1.495, 11.449], [-3.863, -6.598, 11.476], [-1.867, -2.79, 11.514], [-5.72, -8.046, 11.556], [-7.735, -6.81, 11.576], [-7.708, 4.095, 11.62], [-5.8, 2.662, 11.724], [-5.773, -2.925, 11.744], [-7.634, -5.382, 13.431], [-3.918, -5.144, 13.413], [-3.84, -0.482, 13.526], [-5.766, 1.041, 13.528], [-0.44, -0.224, 13.671], [-1.909, -3.851, 13.611], [-9.857, -3.213, 13.702], [-5.465, -9.002, 13.698], [-7.78, -2.018, 13.738], [-5.927, -3.789, 14.203], [-7.816, 0.363, 14.669], [-3.774, 1.79, 14.758], [-9.673, -5.29, 14.874], [-3.918, -7.435, 14.814], [-2.153, -1.797, 14.934], [-4.275, -2.719, 15.931], [-9.738, -0.733, 16.023], [-4.922, -5.435, 16.067], [-8.72, -7.218, 16.161], [-7.599, -4.341, 16.153], [-7.784, 4.593, 16.219], [-6.842, -1.565, 16.164], [-5.836, 1.079, 16.189], [-5.902, -8.035, 16.299], [-2.876, 0.062, 16.408], [-8.737, 1.95, 16.41], [-10.627, -3.583, 16.487], [-3.077, -4.377, 17.613], [-4.91, -0.824, 17.671], [-8.68, -2.562, 17.69], [-6.84, -6.166, 17.761], [-6.793, 2.812, 17.786], [-4.87, -9.846, 17.826], [-3.015, 0.129, 19.198], [-8.819, 1.929, 19.16], [-6.831, -1.642, 19.175], [-4.894, -5.277, 19.131], [-10.611, -3.445, 19.232], [-8.739, -7.124, 19.165], [-9.712, -0.712, 19.158], [-7.798, -4.374, 19.288], [-5.876, -8.028, 19.29], [-7.773, 4.645, 19.274], [-5.81, 1.008, 19.289], [-3.92, -2.586, 19.229], [-5.85, -3.474, 20.705], [-3.923, -7.075, 20.677], [-9.712, -5.316, 20.722], [-3.936, 1.961, 20.758], [-2.01, -1.686, 20.707], [-7.79, 0.191, 20.727], [-3.961, -2.519, 22.162], [-9.75, -0.687, 22.126], [-7.778, -4.39, 22.162], [-5.804, -8.04, 22.166], [-7.793, 4.694, 22.168], [-5.901, 1.109, 22.293], [-10.726, -3.488, 22.229], [-8.811, -7.152, 22.271], [-2.953, 0.145, 22.263], [-8.748, 1.996, 22.3], [-6.734, -1.599, 22.2], [-4.878, -5.277, 22.274]]}}, {"contact_face": "(110)", "contact_strains_percent": [6.0, 6.0], "area_angstrom2": 84.0, "formula": "Ga102P60Pt21", "electron_barrier_eV": 1.43, "hole_barrier_eV": 0.8, "interface_energy_J_per_m2": 1.01, "k_mesh": [4, 4, 1], "largest_force_eV_per_angstrom": 0.092, "relaxation_settled": true, "thickest_mixed_layer_angstrom": 0.0, "contact_atoms": 63, "contact_atoms_over_3.6_angstrom_from_the_semiconductors": 45, "structure_from_the_learned_potential": {"lattice_angstrom": [[7.707, 0.0, 0.0], [0.0, 10.9, 0.0], [2.538, 1.78, 42.379]], "species": ["Ga", "Ga", "Pt", "Pt", "Ga", "Pt", "Ga", "Ga", "Ga", "Ga", "Ga", "Pt", "Ga", "Ga", "Pt", "Ga", "Ga", "Pt", "P", "P", "P", "Ga", "Ga", "P", "Ga", "Ga", "Ga", "Ga", "P", "P", "Ga", "Ga", "P", "P", "P", "P", "P", "P", "Ga", "Ga", "Ga", "Ga", "Ga", "Ga", "Ga", "Ga", "P", "P", "P", "P", "Ga", "P", "Ga", "P", "Ga", "P", "Ga", "P", "Ga", "P", "Ga", "P", "Ga", "P", "Ga", "P", "Ga", "P", "Ga", "P", "Ga", "P", "Ga", "P", "Ga", "P", "Ga", "P", "Ga", "P", "Ga", "P", "Ga", "P", "Ga", "P", "Ga", "P", "Ga", "P", "Ga", "P", "Ga", "P", "Ga", "P", "Ga", "P", "Ga", "P", "Ga", "P", "Ga", "P", "Ga", "P", "P", "P", "P", "P", "Ga", "Ga", "Ga", "Ga", "Ga", "Ga", "Ga", "Ga", "P", "P", "P", "P", "P", "P", "Ga", "Ga", "P", "P", "Ga", "Ga", "Ga", "Ga", "P", "Ga", "Ga", "P", "P", "P", "Pt", "Ga", "Ga", "Pt", "Ga", "Ga", "Pt", "Ga", "Ga", "Ga", "Ga", "Ga", "Pt", "Ga", "Pt", "Pt", "Ga", "Ga", "Ga", "Ga", "Ga", "Ga", "Ga", "Ga", "Pt", "Pt", "Pt", "Ga", "Ga", "Ga", "Ga", "Ga", "Ga", "Pt", "Pt", "Pt", "Ga", "Ga", "Ga", "Ga", "Ga", "Ga", "Pt", "Pt", "Pt"], "cartesian_positions_angstrom": [[0.115, 9.538, -17.513], [5.51, 8.03, -17.512], [5.406, 10.641, -17.522], [0.295, 6.965, -17.442], [0.455, 4.319, -17.406], [2.863, 3.362, -17.396], [2.956, 0.731, -17.409], [5.291, 2.425, -17.416], [2.813, 6.04, -17.369], [6.95, 0.841, -15.912], [6.436, 5.846, -15.874], [1.44, 10.539, -15.635], [3.988, 9.638, -15.6], [1.731, 7.994, -15.56], [4.245, 7.093, -15.542], [1.477, 2.456, -15.496], [4.215, 4.122, -15.434], [6.744, 3.359, -15.382], [5.993, 1.595, -13.618], [1.766, 6.676, -13.536], [5.658, 6.816, -13.526], [4.036, 11.049, -13.563], [7.529, 5.192, -13.538], [2.091, 1.49, -13.416], [0.183, 10.978, -13.401], [3.757, 5.385, -13.368], [1.925, 8.145, -11.656], [5.767, 8.222, -11.628], [3.851, 9.584, -11.658], [0.017, 9.531, -11.581], [5.819, 2.72, -11.52], [1.941, 2.768, -11.451], [7.708, 4.09, -11.479], [3.878, 4.069, -11.456], [5.797, 6.862, -9.664], [1.962, 6.848, -9.656], [5.772, 1.32, -9.633], [1.924, 1.339, -9.595], [3.841, 10.861, -9.658], [7.711, 10.879, -9.627], [0.019, 5.509, -9.612], [3.887, 5.484, -9.589], [5.788, 2.724, -7.718], [5.787, 8.182, -7.709], [1.94, 8.18, -7.708], [1.931, 2.733, -7.692], [7.712, 4.1, -7.711], [3.861, 9.537, -7.706], [7.715, 9.53, -7.696], [3.864, 4.092, -7.689], [0.004, 0.004, -5.776], [5.784, 6.814, -5.784], [0.001, 5.452, -5.775], [5.787, 1.366, -5.786], [3.86, 0.006, -5.78], [1.929, 6.811, -5.784], [3.859, 5.455, -5.768], [1.93, 1.363, -5.775], [1.927, 2.725, -3.854], [0.0, 9.538, -3.854], [1.927, 8.175, -3.854], [0.0, 4.088, -3.854], [5.781, 2.725, -3.854], [3.854, 9.538, -3.854], [5.781, 8.175, -3.854], [3.854, 4.088, -3.854], [3.854, 5.45, -1.927], [1.927, 1.362, -1.927], [3.854, 0.0, -1.927], [1.927, 6.812, -1.927], [0.0, 5.45, -1.927], [5.781, 1.362, -1.927], [0.0, 0.0, -1.927], [5.781, 6.812, -1.927], [5.781, 8.175, 0.0], [3.854, 4.088, 0.0], [5.781, 2.725, 0.0], [3.854, 9.538, 0.0], [1.927, 8.175, 0.0], [0.0, 4.088, 0.0], [1.927, 2.725, 0.0], [0.0, 9.538, 0.0], [0.0, 0.0, 1.927], [5.781, 6.812, 1.927], [0.0, 5.45, 1.927], [5.781, 1.362, 1.927], [3.854, 0.0, 1.927], [1.927, 6.812, 1.927], [3.854, 5.45, 1.927], [1.927, 1.362, 1.927], [1.927, 2.725, 3.854], [0.0, 9.538, 3.854], [1.927, 8.175, 3.854], [0.0, 4.088, 3.854], [5.781, 2.725, 3.854], [3.854, 9.538, 3.854], [5.781, 8.175, 3.854], [3.854, 4.088, 3.854], [3.852, 5.452, 5.782], [1.922, 1.356, 5.783], [3.852, 0.001, 5.77], [1.923, 6.809, 5.773], [-0.003, 5.451, 5.779], [5.777, 1.36, 5.783], [-0.006, -0.002, 5.778], [5.78, 6.812, 5.784], [3.851, 9.532, 7.688], [7.702, 4.07, 7.693], [3.846, 4.077, 7.703], [7.698, 9.54, 7.71], [1.918, 8.174, 7.694], [1.926, 2.719, 7.709], [5.773, 2.723, 7.71], [5.775, 8.164, 7.719], [3.868, 10.922, 9.59], [-0.002, 10.946, 9.614], [7.692, 5.413, 9.628], [3.821, 5.396, 9.659], [1.905, 6.774, 9.594], [5.753, 6.753, 9.63], [1.941, 1.384, 9.655], [5.777, 1.4, 9.663], [3.854, 9.498, 11.45], [7.681, 9.521, 11.476], [1.915, 8.204, 11.45], [5.794, 8.148, 11.52], [-0.008, 4.065, 11.582], [3.825, 4.118, 11.658], [5.741, 2.755, 11.632], [1.9, 2.678, 11.657], [3.727, 10.8, 13.367], [0.162, 5.511, 13.401], [2.061, 6.93, 13.418], [7.499, 10.615, 13.539], [3.999, 5.58, 13.566], [5.629, 1.338, 13.523], [1.738, 1.199, 13.53], [5.963, 7.022, 13.618], [6.713, 8.783, 15.383], [4.183, 9.548, 15.439], [1.442, 7.877, 15.507], [4.213, 1.616, 15.533], [1.702, 2.521, 15.55], [3.962, 4.162, 15.591], [1.411, 5.068, 15.638], [6.402, 0.366, 15.876], [6.916, 6.263, 15.91], [2.779, 0.565, 17.36], [5.271, 7.851, 17.42], [2.935, 6.156, 17.404], [2.833, 8.786, 17.404], [0.416, 9.738, 17.413], [0.267, 1.484, 17.434], [5.374, 5.162, 17.522], [5.48, 2.552, 17.503], [0.076, 4.052, 17.501], [1.68, 2.484, 19.324], [4.246, 9.805, 19.289], [6.849, 6.208, 19.351], [3.905, 4.115, 19.336], [6.536, 0.514, 19.343], [1.402, 7.772, 19.294], [4.104, 1.504, 19.399], [6.681, 8.804, 19.355], [1.515, 5.14, 19.322], [5.558, 2.55, 21.214], [0.434, 9.816, 21.178], [2.966, 6.155, 21.17], [0.097, 4.14, 21.198], [2.656, 0.47, 21.203], [5.202, 7.746, 21.156], [0.253, 1.524, 21.232], [2.817, 8.767, 21.179], [5.385, 5.148, 21.15], [1.719, 2.578, 23.029], [4.26, 9.753, 23.057], [6.792, 6.15, 23.076], [3.987, 4.158, 23.067], [6.479, 0.476, 23.038], [1.381, 7.754, 23.043], [4.091, 1.512, 23.036], [6.67, 8.759, 22.967], [1.541, 5.163, 23.047]]}, "structure_relaxed_in_r2scan": {"lattice_angstrom": [[7.707, 0.0, 0.0], [0.0, 10.9, 0.0], [2.56, 1.783, 42.459]], "species": ["Ga", "Ga", "Pt", "Pt", "Ga", "Pt", "Ga", "Ga", "Ga", "Ga", "Ga", "Pt", "Ga", "Ga", "Pt", "Ga", "Ga", "Pt", "P", "P", "P", "Ga", "Ga", "P", "Ga", "Ga", "Ga", "Ga", "P", "P", "Ga", "Ga", "P", "P", "P", "P", "P", "P", "Ga", "Ga", "Ga", "Ga", "Ga", "Ga", "Ga", "Ga", "P", "P", "P", "P", "Ga", "P", "Ga", "P", "Ga", "P", "Ga", "P", "Ga", "P", "Ga", "P", "Ga", "P", "Ga", "P", "Ga", "P", "Ga", "P", "Ga", "P", "Ga", "P", "Ga", "P", "Ga", "P", "Ga", "P", "Ga", "P", "Ga", "P", "Ga", "P", "Ga", "P", "Ga", "P", "Ga", "P", "Ga", "P", "Ga", "P", "Ga", "P", "Ga", "P", "Ga", "P", "Ga", "P", "Ga", "P", "P", "P", "P", "P", "Ga", "Ga", "Ga", "Ga", "Ga", "Ga", "Ga", "Ga", "P", "P", "P", "P", "P", "P", "Ga", "Ga", "P", "P", "Ga", "Ga", "Ga", "Ga", "P", "Ga", "Ga", "P", "P", "P", "Pt", "Ga", "Ga", "Pt", "Ga", "Ga", "Pt", "Ga", "Ga", "Ga", "Ga", "Ga", "Pt", "Ga", "Pt", "Pt", "Ga", "Ga", "Ga", "Ga", "Ga", "Ga", "Ga", "Ga", "Pt", "Pt", "Pt", "Ga", "Ga", "Ga", "Ga", "Ga", "Ga", "Pt", "Pt", "Pt", "Ga", "Ga", "Ga", "Ga", "Ga", "Ga", "Pt", "Pt", "Pt"], "cartesian_positions_angstrom": [[0.053, 9.46, -17.518], [5.491, 8.007, -17.562], [5.377, 10.61, -17.504], [0.302, 6.902, -17.505], [0.47, 4.275, -17.384], [2.868, 3.331, -17.364], [2.96, 0.742, -17.384], [5.281, 2.395, -17.391], [2.821, 6.0, -17.382], [6.951, 0.841, -15.931], [6.414, 5.779, -15.947], [1.381, 10.461, -15.709], [3.92, 9.629, -15.614], [1.753, 7.924, -15.578], [4.296, 7.105, -15.587], [1.46, 2.453, -15.451], [4.25, 4.096, -15.42], [6.756, 3.341, -15.364], [6.041, 1.597, -13.586], [1.691, 6.663, -13.535], [5.648, 6.82, -13.536], [4.08, 11.06, -13.574], [7.477, 5.158, -13.54], [2.121, 1.5, -13.406], [0.229, 10.976, -13.437], [3.716, 5.412, -13.401], [1.915, 8.149, -11.67], [5.762, 8.221, -11.642], [3.848, 9.583, -11.667], [0.013, 9.541, -11.608], [5.815, 2.724, -11.5], [1.942, 2.78, -11.456], [7.7, 4.088, -11.472], [3.878, 4.088, -11.478], [5.797, 6.87, -9.67], [1.958, 6.852, -9.669], [5.769, 1.32, -9.629], [1.928, 1.348, -9.603], [3.838, 10.862, -9.666], [7.715, 10.888, -9.65], [0.016, 5.514, -9.616], [3.886, 5.492, -9.602], [5.786, 2.726, -7.716], [5.787, 8.188, -7.716], [1.937, 8.181, -7.717], [1.931, 2.736, -7.696], [7.711, 4.103, -7.714], [3.858, 9.539, -7.711], [7.717, 9.539, -7.713], [3.864, 4.097, -7.698], [0.005, 0.002, -5.784], [5.784, 6.818, -5.787], [0.0, 5.451, -5.778], [5.787, 1.366, -5.784], [3.858, 0.004, -5.784], [1.928, 6.813, -5.787], [3.859, 5.455, -5.773], [1.931, 1.366, -5.776], [1.927, 2.725, -3.854], [0.0, 9.538, -3.854], [1.927, 8.175, -3.854], [0.0, 4.088, -3.854], [5.781, 2.725, -3.854], [3.854, 9.538, -3.854], [5.781, 8.175, -3.854], [3.854, 4.088, -3.854], [3.854, 5.45, -1.927], [1.927, 1.362, -1.927], [3.854, 0.0, -1.927], [1.927, 6.812, -1.927], [0.0, 5.45, -1.927], [5.781, 1.362, -1.927], [0.0, 0.0, -1.927], [5.781, 6.812, -1.927], [5.781, 8.175, 0.0], [3.854, 4.088, 0.0], [5.781, 2.725, 0.0], [3.854, 9.538, 0.0], [1.927, 8.175, 0.0], [0.0, 4.088, 0.0], [1.927, 2.725, 0.0], [0.0, 9.538, 0.0], [0.0, 0.0, 1.927], [5.781, 6.812, 1.927], [0.0, 5.45, 1.927], [5.781, 1.362, 1.927], [3.854, 0.0, 1.927], [1.927, 6.812, 1.927], [3.854, 5.45, 1.927], [1.927, 1.362, 1.927], [1.927, 2.725, 3.854], [0.0, 9.538, 3.854], [1.927, 8.175, 3.854], [0.0, 4.088, 3.854], [5.781, 2.725, 3.854], [3.854, 9.538, 3.854], [5.781, 8.175, 3.854], [3.854, 4.088, 3.854], [3.854, 5.453, 5.783], [1.924, 1.36, 5.783], [3.854, 0.003, 5.771], [1.926, 6.813, 5.773], [0.0, 5.45, 5.783], [5.78, 1.365, 5.785], [-0.004, -0.0, 5.778], [5.782, 6.813, 5.782], [3.856, 9.542, 7.693], [7.709, 4.083, 7.708], [3.85, 4.084, 7.707], [7.703, 9.549, 7.712], [1.923, 8.181, 7.692], [1.929, 2.727, 7.71], [5.779, 2.733, 7.713], [5.779, 8.172, 7.714], [3.875, 10.936, 9.594], [0.005, 10.96, 9.613], [7.703, 5.43, 9.646], [3.829, 5.406, 9.662], [1.916, 6.787, 9.593], [5.76, 6.764, 9.624], [1.948, 1.396, 9.658], [5.786, 1.414, 9.668], [3.863, 9.519, 11.458], [7.688, 9.528, 11.467], [1.926, 8.213, 11.446], [5.802, 8.16, 11.501], [0.002, 4.085, 11.605], [3.838, 4.129, 11.663], [5.751, 2.767, 11.637], [1.908, 2.696, 11.653], [3.707, 10.825, 13.384], [0.211, 5.515, 13.441], [2.098, 6.942, 13.401], [7.494, 10.588, 13.541], [4.059, 5.605, 13.572], [5.632, 1.348, 13.522], [1.7, 1.21, 13.511], [6.017, 7.038, 13.587], [6.732, 8.806, 15.379], [4.221, 9.529, 15.414], [1.442, 7.896, 15.451], [4.216, 1.658, 15.53], [1.693, 2.495, 15.537], [3.888, 4.189, 15.618], [1.349, 5.02, 15.717], [6.384, 0.362, 15.884], [6.93, 6.309, 15.941], [2.744, 0.56, 17.339], [5.261, 7.864, 17.41], [2.929, 6.212, 17.383], [2.834, 8.8, 17.366], [0.422, 9.724, 17.392], [0.259, 1.453, 17.444], [5.353, 5.166, 17.51], [5.451, 2.541, 17.501], [0.005, 3.987, 17.497], [1.684, 2.471, 19.334], [4.2, 9.777, 19.325], [6.852, 6.207, 19.348], [3.894, 4.091, 19.345], [6.517, 0.5, 19.372], [1.446, 7.797, 19.323], [4.106, 1.473, 19.4], [6.679, 8.801, 19.363], [1.496, 5.138, 19.247], [5.527, 2.514, 21.281], [0.438, 9.812, 21.214], [2.924, 6.102, 21.174], [0.132, 4.153, 21.212], [2.69, 0.478, 21.268], [5.196, 7.713, 21.184], [0.252, 1.532, 21.265], [2.816, 8.75, 21.292], [5.385, 5.114, 21.157], [1.719, 2.55, 23.106], [4.303, 9.768, 23.11], [6.778, 6.102, 23.116], [4.008, 4.157, 23.135], [6.5, 0.467, 23.085], [1.357, 7.687, 23.099], [4.091, 1.512, 23.175], [6.676, 8.722, 22.997], [1.554, 5.126, 23.136]]}}, {"contact_face": "(111)", "contact_strains_percent": [6.0, 3.9], "area_angstrom2": 84.0, "formula": "Ga92P52Pt20", "electron_barrier_eV": 1.27, "hole_barrier_eV": 0.97, "interface_energy_J_per_m2": 0.99, "k_mesh": [4, 4, 1], "largest_force_eV_per_angstrom": 0.107, "relaxation_settled": true, "thickest_mixed_layer_angstrom": 0.0, "contact_atoms": 60, "contact_atoms_over_3.6_angstrom_from_the_semiconductors": 36, "structure_from_the_learned_potential": {"lattice_angstrom": [[-7.707, 0.0, 0.0], [-3.854, -10.9, 0.0], [-2.375, 1.219, 37.604]], "species": ["Ga", "Ga", "Ga", "Ga", "Ga", "Ga", "Ga", "Ga", "Ga", "Ga", "Pt", "Pt", "Pt", "Pt", "Pt", "Ga", "Ga", "Ga", "Ga", "Ga", "Ga", "P", "Ga", "Ga", "P", "P", "Ga", "P", "P", "P", "P", "P", "Ga", "Ga", "Ga", "Ga", "Ga", "Ga", "Ga", "Ga", "P", "P", "P", "P", "Ga", "P", "Ga", "P", "Ga", "P", "Ga", "P", "Ga", "P", "Ga", "P", "Ga", "P", "Ga", "P", "Ga", "P", "Ga", "P", "Ga", "P", "Ga", "P", "Ga", "P", "Ga", "P", "Ga", "P", "Ga", "P", "Ga", "P", "Ga", "P", "Ga", "P", "Ga", "P", "Ga", "P", "Ga", "P", "Ga", "P", "Ga", "P", "Ga", "P", "Ga", "P", "Ga", "P", "Ga", "P", "P", "P", "P", "P", "Ga", "Ga", "Ga", "Ga", "Ga", "Ga", "Ga", "Ga", "P", "P", "P", "P", "P", "Ga", "P", "P", "Ga", "Ga", "P", "Ga", "Ga", "Ga", "Ga", "Ga", "Ga", "Pt", "Pt", "Pt", "Pt", "Pt", "Ga", "Ga", "Ga", "Ga", "Ga", "Ga", "Ga", "Ga", "Ga", "Ga", "Pt", "Pt", "Pt", "Pt", "Pt", "Ga", "Ga", "Ga", "Ga", "Ga", "Ga", "Ga", "Ga", "Ga", "Ga", "Pt", "Pt", "Pt", "Pt", "Pt"], "cartesian_positions_angstrom": [[-1.0, -2.58, -16.619], [-4.857, -9.096, -16.576], [-8.712, -6.97, -16.526], [-4.87, -4.745, -16.514], [-4.833, -0.364, -16.506], [-6.212, -6.849, -14.877], [-2.312, -4.912, -14.854], [-6.351, -2.406, -14.858], [-2.173, -0.452, -14.873], [-10.132, -9.18, -14.822], [-1.112, -2.766, -14.058], [-4.958, -9.059, -14.03], [-5.158, -4.548, -13.96], [-4.808, -0.42, -13.964], [-8.81, -7.14, -13.936], [-3.602, -2.645, -13.828], [-7.41, -9.204, -13.707], [-3.734, -6.769, -13.668], [-7.463, -0.275, -13.447], [-7.562, -4.875, -13.388], [-5.693, -3.027, -11.671], [-4.045, -1.267, -11.686], [-5.644, -8.289, -11.639], [-1.958, -2.546, -11.585], [-7.575, -6.695, -11.623], [-7.592, -1.474, -11.459], [-9.563, -7.887, -11.344], [-3.872, -6.779, -11.331], [-1.952, -4.015, -9.698], [-9.585, -9.534, -9.677], [-5.76, -9.589, -9.666], [-5.789, -4.098, -9.575], [-3.842, -0.017, -9.655], [-7.653, -0.007, -9.613], [-7.738, -5.393, -9.613], [-3.852, -5.369, -9.489], [-5.779, -8.187, -7.745], [-1.911, -2.705, -7.721], [-9.62, -8.19, -7.705], [-5.782, -2.705, -7.681], [-3.85, -1.363, -7.718], [-7.712, -6.815, -7.727], [-7.694, -1.341, -7.675], [-3.84, -6.835, -7.666], [-7.704, -5.454, -5.782], [-9.627, -9.544, -5.78], [-3.846, -5.448, -5.762], [-5.785, -9.526, -5.793], [-3.846, 0.001, -5.781], [-5.776, -4.093, -5.776], [-0.003, 0.017, -5.758], [-1.92, -4.082, -5.798], [-5.781, -2.725, -3.854], [-7.708, -6.812, -3.854], [-1.927, -2.725, -3.854], [-3.854, -6.812, -3.854], [-5.781, -8.175, -3.854], [-3.854, -1.362, -3.854], [-9.634, -8.175, -3.854], [-7.708, -1.362, -3.854], [-3.854, 0.0, -1.927], [-5.781, -4.088, -1.927], [0.0, 0.0, -1.927], [-1.927, -4.088, -1.927], [-3.854, -5.45, -1.927], [-5.781, -9.538, -1.927], [-7.708, -5.45, -1.927], [-9.634, -9.538, -1.927], [-5.781, -8.175, 0.0], [-3.854, -1.362, 0.0], [-9.634, -8.175, 0.0], [-7.708, -1.362, 0.0], [-1.927, -2.725, 0.0], [-3.854, -6.812, 0.0], [-5.781, -2.725, 0.0], [-7.708, -6.812, 0.0], [-3.854, -5.45, 1.927], [-5.781, -9.538, 1.927], [-7.708, -5.45, 1.927], [-9.634, -9.538, 1.927], [-7.708, 0.0, 1.927], [-1.927, -4.088, 1.927], [-3.854, 0.0, 1.927], [-5.781, -4.088, 1.927], [-1.927, -2.725, 3.854], [-3.854, -6.812, 3.854], [-5.781, -2.725, 3.854], [-7.708, -6.812, 3.854], [-9.634, -8.175, 3.854], [-7.708, -1.362, 3.854], [-5.781, -8.175, 3.854], [-3.854, -1.362, 3.854], [-7.703, 0.014, 5.761], [-1.932, -4.096, 5.775], [-3.862, -0.001, 5.782], [-5.788, -4.085, 5.797], [-7.71, -5.456, 5.784], [-9.631, -9.527, 5.793], [-3.862, -5.451, 5.764], [-5.788, -9.547, 5.778], [-3.869, -6.838, 7.666], [-7.722, -1.348, 7.674], [-7.704, -6.82, 7.727], [-3.86, -1.37, 7.715], [-1.926, -2.712, 7.682], [-5.797, -2.712, 7.723], [-5.794, -8.194, 7.703], [-9.637, -8.189, 7.745], [-3.856, -5.379, 9.495], [-7.679, -5.401, 9.619], [-7.762, -0.02, 9.613], [-3.868, -0.025, 9.65], [-1.92, -4.107, 9.576], [-9.658, -9.6, 9.661], [-5.756, -4.024, 9.699], [-5.829, -9.548, 9.665], [-3.834, -6.797, 11.336], [-5.854, -7.9, 11.325], [-7.826, -1.487, 11.462], [-7.837, -6.718, 11.622], [-5.751, -2.552, 11.583], [-9.769, -8.31, 11.639], [-3.663, -1.271, 11.684], [-2.021, -3.037, 11.669], [-7.853, -4.879, 13.395], [-0.251, -0.285, 13.448], [-3.98, -6.777, 13.671], [-8.013, -9.208, 13.713], [-4.105, -2.651, 13.825], [-2.903, -0.424, 13.959], [-2.548, -4.551, 13.945], [-6.618, -7.138, 13.934], [-10.465, -9.068, 14.032], [-6.593, -2.769, 14.056], [-5.297, -9.192, 14.814], [-5.532, -0.47, 14.871], [-1.356, -2.425, 14.862], [-9.21, -6.867, 14.875], [-5.396, -4.922, 14.848], [-2.88, -0.438, 16.504], [-2.842, -4.794, 16.504], [-6.716, -7.023, 16.522], [-10.564, -9.161, 16.572], [-6.714, -2.636, 16.62], [-9.26, -6.957, 17.402], [-5.406, -4.805, 17.358], [-1.563, -2.604, 17.378], [-5.426, -0.434, 17.406], [-5.409, -9.154, 17.362], [-4.12, -2.632, 17.881], [-7.992, -0.436, 17.88], [-7.976, -9.169, 17.864], [-4.118, -6.987, 17.876], [-7.968, -4.803, 17.871], [-9.817, -7.907, 19.727], [-5.971, -5.708, 19.72], [-2.116, -3.542, 19.721], [-5.975, -1.359, 19.745], [-5.949, -10.065, 19.723], [-8.516, -10.1, 20.199], [-4.679, -7.908, 20.233], [-8.541, -5.726, 20.202], [-4.676, -3.565, 20.24], [-8.525, -1.371, 20.232]]}, "structure_relaxed_in_r2scan": {"lattice_angstrom": [[-7.707, 0.0, 0.0], [-3.854, -10.9, 0.0], [-2.418, 1.214, 37.638]], "species": ["Ga", "Ga", "Ga", "Ga", "Ga", "Ga", "Ga", "Ga", "Ga", "Ga", "Pt", "Pt", "Pt", "Pt", "Pt", "Ga", "Ga", "Ga", "Ga", "Ga", "Ga", "P", "Ga", "Ga", "P", "P", "Ga", "P", "P", "P", "P", "P", "Ga", "Ga", "Ga", "Ga", "Ga", "Ga", "Ga", "Ga", "P", "P", "P", "P", "Ga", "P", "Ga", "P", "Ga", "P", "Ga", "P", "Ga", "P", "Ga", "P", "Ga", "P", "Ga", "P", "Ga", "P", "Ga", "P", "Ga", "P", "Ga", "P", "Ga", "P", "Ga", "P", "Ga", "P", "Ga", "P", "Ga", "P", "Ga", "P", "Ga", "P", "Ga", "P", "Ga", "P", "Ga", "P", "Ga", "P", "Ga", "P", "Ga", "P", "Ga", "P", "Ga", "P", "Ga", "P", "P", "P", "P", "P", "Ga", "Ga", "Ga", "Ga", "Ga", "Ga", "Ga", "Ga", "P", "P", "P", "P", "P", "Ga", "P", "P", "Ga", "Ga", "P", "Ga", "Ga", "Ga", "Ga", "Ga", "Ga", "Pt", "Pt", "Pt", "Pt", "Pt", "Ga", "Ga", "Ga", "Ga", "Ga", "Ga", "Ga", "Ga", "Ga", "Ga", "Pt", "Pt", "Pt", "Pt", "Pt", "Ga", "Ga", "Ga", "Ga", "Ga", "Ga", "Ga", "Ga", "Ga", "Ga", "Pt", "Pt", "Pt", "Pt", "Pt"], "cartesian_positions_angstrom": [[-0.973, -2.559, -16.614], [-4.84, -9.081, -16.581], [-8.668, -6.962, -16.563], [-4.848, -4.743, -16.511], [-4.798, -0.331, -16.518], [-6.238, -6.826, -14.906], [-2.283, -4.947, -14.869], [-6.356, -2.405, -14.895], [-2.179, -0.486, -14.892], [-10.146, -9.221, -14.856], [-1.091, -2.827, -14.056], [-4.948, -9.067, -14.045], [-5.184, -4.504, -13.948], [-4.798, -0.41, -13.992], [-8.871, -7.204, -13.999], [-3.574, -2.64, -13.85], [-7.384, -9.203, -13.706], [-3.772, -6.758, -13.674], [-7.435, -0.253, -13.436], [-7.56, -4.946, -13.33], [-5.695, -3.044, -11.691], [-4.051, -1.298, -11.678], [-5.686, -8.299, -11.655], [-1.964, -2.575, -11.596], [-7.574, -6.65, -11.582], [-7.6, -1.49, -11.48], [-9.552, -7.902, -11.433], [-3.888, -6.818, -11.335], [-1.955, -4.019, -9.683], [-9.586, -9.52, -9.708], [-5.779, -9.585, -9.666], [-5.796, -4.092, -9.576], [-3.853, -0.027, -9.666], [-7.666, 0.005, -9.643], [-7.742, -5.395, -9.582], [-3.862, -5.375, -9.521], [-5.778, -8.187, -7.745], [-1.918, -2.697, -7.727], [-9.622, -8.185, -7.725], [-5.784, -2.699, -7.694], [-3.854, -1.355, -7.715], [-7.711, -6.817, -7.706], [-7.697, -1.333, -7.693], [-3.841, -6.83, -7.68], [-7.705, -5.45, -5.78], [-9.63, -9.539, -5.786], [-3.848, -5.449, -5.772], [-5.782, -9.526, -5.789], [-3.848, 0.004, -5.784], [-5.777, -4.086, -5.778], [-0.003, 0.014, -5.77], [-1.921, -4.079, -5.797], [-5.781, -2.725, -3.854], [-7.708, -6.812, -3.854], [-1.927, -2.725, -3.854], [-3.854, -6.812, -3.854], [-5.781, -8.175, -3.854], [-3.854, -1.362, -3.854], [-9.634, -8.175, -3.854], [-7.708, -1.362, -3.854], [-3.854, 0.0, -1.927], [-5.781, -4.088, -1.927], [0.0, 0.0, -1.927], [-1.927, -4.088, -1.927], [-3.854, -5.45, -1.927], [-5.781, -9.538, -1.927], [-7.708, -5.45, -1.927], [-9.634, -9.538, -1.927], [-5.781, -8.175, 0.0], [-3.854, -1.362, 0.0], [-9.634, -8.175, 0.0], [-7.708, -1.362, 0.0], [-1.927, -2.725, 0.0], [-3.854, -6.812, 0.0], [-5.781, -2.725, 0.0], [-7.708, -6.812, 0.0], [-3.854, -5.45, 1.927], [-5.781, -9.538, 1.927], [-7.708, -5.45, 1.927], [-9.634, -9.538, 1.927], [-7.708, 0.0, 1.927], [-1.927, -4.088, 1.927], [-3.854, 0.0, 1.927], [-5.781, -4.088, 1.927], [-1.927, -2.725, 3.854], [-3.854, -6.812, 3.854], [-5.781, -2.725, 3.854], [-7.708, -6.812, 3.854], [-9.634, -8.175, 3.854], [-7.708, -1.362, 3.854], [-5.781, -8.175, 3.854], [-3.854, -1.362, 3.854], [-7.704, 0.015, 5.766], [-1.931, -4.087, 5.775], [-3.861, 0.004, 5.784], [-5.786, -4.08, 5.796], [-7.711, -5.448, 5.777], [-9.633, -9.526, 5.788], [-3.86, -5.449, 5.772], [-5.786, -9.541, 5.785], [-3.866, -6.832, 7.68], [-7.715, -1.332, 7.686], [-7.703, -6.818, 7.7], [-3.851, -1.354, 7.716], [-1.921, -2.697, 7.686], [-5.788, -2.696, 7.725], [-5.793, -8.185, 7.722], [-9.637, -8.186, 7.743], [-3.843, -5.374, 9.517], [-7.672, -5.397, 9.572], [-7.751, 0.009, 9.632], [-3.854, -0.026, 9.67], [-1.907, -4.094, 9.561], [-9.636, -9.582, 9.665], [-5.75, -4.021, 9.68], [-5.826, -9.516, 9.704], [-3.806, -6.8, 11.345], [-5.843, -7.902, 11.433], [-7.819, -1.487, 11.453], [-7.826, -6.66, 11.573], [-5.744, -2.564, 11.58], [-9.721, -8.294, 11.653], [-3.65, -1.307, 11.673], [-2.006, -3.054, 11.677], [-7.844, -4.945, 13.298], [-0.256, -0.29, 13.431], [-3.931, -6.774, 13.687], [-8.026, -9.211, 13.715], [-4.128, -2.66, 13.836], [-2.907, -0.42, 14.003], [-2.507, -4.509, 13.927], [-6.538, -7.216, 14.006], [-10.46, -9.077, 14.034], [-6.613, -2.824, 14.047], [-5.258, -9.249, 14.835], [-5.518, -0.501, 14.888], [-1.34, -2.404, 14.886], [-9.15, -6.826, 14.896], [-5.451, -4.948, 14.869], [-2.911, -0.442, 16.527], [-2.854, -4.8, 16.477], [-6.746, -7.046, 16.56], [-10.568, -9.162, 16.568], [-6.717, -2.623, 16.617], [-9.28, -6.965, 17.421], [-5.414, -4.794, 17.354], [-1.57, -2.62, 17.376], [-5.439, -0.428, 17.418], [-5.413, -9.16, 17.371], [-4.118, -2.62, 17.91], [-7.989, -0.446, 17.889], [-7.975, -9.172, 17.887], [-4.117, -6.979, 17.89], [-7.969, -4.808, 17.88], [-9.851, -7.908, 19.732], [-6.006, -5.693, 19.732], [-2.148, -3.533, 19.723], [-6.0, -1.339, 19.761], [-5.974, -10.065, 19.731], [-8.524, -10.084, 20.218], [-4.713, -7.89, 20.256], [-8.564, -5.72, 20.209], [-4.701, -3.545, 20.273], [-8.536, -1.36, 20.257]]}}], "notes_on_the_results": {"notes": ["the search could add or remove atoms at the chemical potentials given, as if from a reservoir, and the interface energy includes what that gained; had the two crystals been their only source, with pure elements left over, the same cells would give 1.12 J/m², or less if those elements reacted in turn"]}, "run_times": ["structure search with the learned potential PET-MAD, 3 runs (164 to 226 atoms): 869 to 1,154 s each on 16 vCPUs (AMD EPYC).", "r²SCAN relaxation in our DFT code (226 atoms): 228 s on 60 vCPUs (AMD EPYC).", "r²SCAN single point in our DFT code (226 atoms): 543 s on 60 vCPUs (AMD EPYC).", "r²SCAN relaxation in our DFT code, 2 runs (164 to 183 atoms): 212 to 329 s each on 16 vCPUs (AMD EPYC).", "r²SCAN single point in our DFT code, 2 runs (164 to 183 atoms): 143 to 285 s each on 60 vCPUs (AMD EPYC, Intel Xeon)."]}